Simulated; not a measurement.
{"formula": "Ba2V0.25Fe0.75O4", "space_group": "P2_1/c", "property": "random alloy", "of": {"alloy": "Ba2V1-xFexO4", "x": 0.75}, "method": {"name": "r²SCAN+U (U = 2.5 eV on Fe and 1 eV on V) on a special quasirandom cell of 112 atoms, at 0 K and without the entropy of mixing; the gap is HSE06's without spin–orbit coupling, from that cell's highest filled level to its lowest empty one", "program": "The DFT code, and icet 4.0 for the arrangement", "known_error": "In our tests on 44 magnetic insulators of 3d metals, HSE06 missed the measured gap, mostly an edge of absorption, by 0.7 eV on average, and was usually too wide."}, "notes": ["The gap is that of one small arrangement, whose outermost levels may lie on a few atoms, so it can differ in a larger cell.", "In our tests two codes' mixing energies differed by up to 1.3 meV per atom, which here would be 0.05 eV in the interaction parameter.", "HSE06 can hold up the moments of an open d shell, and open a false gap in a compound that is really a metal, or make a real gap far too wide.", "r²SCAN+U can choose the wrong magnetic order for an end member, or give one to a crystal that really has none.", "The cell holds only 4 V atoms, so it is a rough stand-in for a random alloy.", "The distances are means over each shared site's 4 nearest atoms.", "The formation energy is relative to bcc Ba, Fe's fitted energy, V's fitted energy and O₂'s fitted energy."], "caution": "Some of these results are doubtful; see the notes after them.", "values": {"band_gap_eV": 1.82, "mixing_energy_meV_per_atom": -65.2, "interaction_parameter_eV_per_shared_site": -2.433, "formation_energy_eV_per_atom": -2.611, "net_spin_moment_μB_per_atom": 0.46, "mean_sizes_of_spin_moments_in_atomic_spheres_μB": {"Fe": 3.24, "O": 0.1}, "density_g_per_cm3": 5.42, "volume_Å3_per_atom": 17.23, "volume_above_vegards_law_percent": 0.9, "mean_nearest_neighbour_distances_Å": {"V–O": 1.71, "Fe–O": 1.82}}, "structure": {"cell": {"a": 6.095, "b": 7.666, "c": 11.688, "beta": 117.96}, "sites": [["Ba", "4e", 0.028, 0.0023, 0.3034], ["Ba", "4e", 0.3169, 0.6544, 0.5782], [{"V": 0.25, "Fe": 0.75}, "4e", 0.3414, 0.221, 0.583], ["O", "4e", 0.1382, 0.1815, 0.1365], ["O", "4e", 0.2438, 0.1735, 0.9283], ["O", "4e", 0.3002, 0.5062, 0.0867], ["O", "4e", 0.3342, 0.7363, 0.3271]], "relaxed_in": "r²SCAN+U", "starting_structure": "one between the relaxed Ba2VO4 and Ba2FeO4, both begun in the structure of Ba2VO4, which is a calculated one from the Materials Project"}, "ground_state": {"method": "r²SCAN+U", "program": "dft", "energy_above_hull_meV_per_atom": 6}, "notes_on_the_results": {"notes": ["Among measured and predicted phases the hull is of Ba2FeO4 (I4/mmm), Ba3V2O8 (R-3m), Ba3Fe2O6 (I4/mmm) and BaO (Fm-3m), and lies 71 meV per atom below the end members in this structure, from which the mixing energy is taken.", "The cell's spins were started in the ferromagnetic order that was found for Ba2VO4, with its ions' orbitals filled as in the end members. Another cell, which was started in Ba2FeO4's order, gave a mixing energy of −64.4 meV per atom, at x = 0.75. No other start was tried, so a lower state may exist, and a real alloy's spins may be disordered. The mixing energy is taken from each end member's own lowest state, which for Ba2FeO4 is antiferromagnetic.", "A U can give moments to a compound with one d electron that really has none, as it does the metal SrVO₃, and VO₂, whose ions really pair. An end member here has similarly small moments, so the alloy's values may share that doubt.", "The structure is the supercell's average, in Ba2VO4's symmetry, and the atoms lie up to 0.48 Å from its sites. A learned potential took the relaxation's first steps, and DFT finished it.", "The Ba₂FeO₄ on the hull lies 25 meV per atom below a measured form, which is in space group P2_1/c (COD 4318033)."]}, "run_times": {"this_property": ["The learned potential PET-OMat, first guess at the structure, which DFT may not use, 2 runs (28 atoms): 9 to 10 s each on 4 vCPUs.", "r²SCAN+U single point, 21 runs (spin-polarised): from 11 s (28 atoms, 24 k-points, light settings) to 68 s (56 atoms, 48 k-points) on 16 vCPUs (AMD EPYC), summing to 8.3 min.", "r²SCAN+U single point, 3 runs (28 atoms, light settings): from 13 s (24 k-points) to 23 s (12 k-points, spin-polarised) on 4 vCPUs (AMD EPYC), summing to 55 s.", "r²SCAN+U search for the lowest filling of the orbitals, 3 runs (28 atoms, 6 k-points, spin-polarised, light settings): 27 s to 3.2 min each on 4 vCPUs, summing to 5.5 min.", "r²SCAN+U search for the lowest filling of the orbitals (56 atoms, 4 k-points, spin-polarised, light settings): 18 s on 16 vCPUs (Intel Xeon).", "r²SCAN+U relaxation (28 atoms, 40 k-points, spin-polarised, 7 steps): 41 s on 16 vCPUs (AMD EPYC).", "r²SCAN+U single point with band energies, 3 runs (28 atoms, 96 k-points, spin-polarised): from 33 s (bands at 10 k-points) to 44 s (bands at 74 k-points) on 16 vCPUs (AMD EPYC), summing to 2.0 min.", "r²SCAN+U single point, 27 runs: from 8 s (28 atoms, 40 k-points, light settings) to 15 min (112 atoms, 3×3×3 k-mesh, spin-polarised) on 16 vCPUs (Intel Xeon), summing to 39 min.", "r²SCAN+U relaxation, 3 runs (spin-polarised): from 70 s (28 atoms, 40 k-points, 7 steps) to 5.0 min (112 atoms, 8 k-points, 6 steps) on 16 vCPUs (Intel Xeon), summing to 10 min.", "r²SCAN+U single point with band energies, 4 runs (spin-polarised): from 64 s (56 atoms, 48 k-points, bands at 21 k-points) to 24 min (112 atoms, 3×3×3 k-mesh, bands at 70 k-points) on 16 vCPUs (Intel Xeon), summing to 42 min.", "The learned potential PET-OMat, relaxations of the shaken end members, with the choice of their supercell, 2 runs (112 atoms): 43 to 53 s each on 4 vCPUs (Intel Xeon).", "icet and the learned potential PET-OMat, search for a special quasirandom structure, and its relaxation to start DFT from, 2 runs (112 atoms): 72 s to 2.3 min each on 4 vCPUs (Intel Xeon).", "r²SCAN+U relaxation, unconverged, 7 runs (112 atoms, 8 k-points, spin-polarised, 6 steps): 6.9 to 19 min each on 16 vCPUs (Intel Xeon), summing to 80 min.", "HSE06 single point (112 atoms, 4 k-points, spin-polarised): 8.6 min on 32 vCPUs (Intel Xeon).", "Together these used 54 vCPU-hours.", "Its runs, timed or not, include those on its pure end members."]}}